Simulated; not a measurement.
{"material": "YNi on AlN(0001)", "family": "contacts to nitride semiconductors", "design": {"semiconductor": "AlN", "face": "(0001)", "contact": "YNi"}, "name": "YNi on AlN(0001)", "semiconductor": "AlN", "semiconductor_face": "(0001)", "contact": "YNi", "contact_structure": "relaxed from COD 2106095", "contact_space_group": "Pnma", "spin": "none, so any magnetic order is left out", "terminating_element": null, "segregated_element": null, "method": "Periodic cells of alternating semiconductor and contact, each with two interfaces and its own orientation of the contact, which takes the strain. The learned potential PET-MAD chose each cell's endings and arrangement. Our DFT code then relaxed all but the semiconductor's middle in r²SCAN (PAW, 480 eV). A barrier joins r²SCAN's Fermi level to the bulk's HSE06 band edges through the electrostatic potential in that middle, with spin–orbit coupling in the valence edge. It is the named face's, and the interface energy is the mean of that face's and the opposite one's. The interface energy is against the bulk semiconductor and the strained contact, whose strain energy is the learned potential's, at the chemical potentials given, which are in the middle of any range that is left free, and against the pure element for any added atoms. That with no reservoir has each cell at the potentials that favour it least, of those that the two crystals allow. A relaxation has settled once its forces are under 0.12 eV/Å and the next step promises under 0.03 eV, or once they are under 0.35 eV/Å and two steps have gained under 0.03 eV.", "check_against_measurements": {"summary": "This method failed its comparison with measurements on such contacts. Against published electron barriers of 13 contacts on GaN and AlN, it was 1.16 eV off (root mean square), though studies of n-type and p-type layers differ by more than that among themselves. Within one study, the difference between two contacts was 1.00 eV off, which is worse than the 0.42 eV of predicting none. AlGaN₂, BN, most compounds and interface energies are unchecked. That comparison came before the search was made to favour stoichiometric faces, and a rerun of most of its cases was still worse than predicting none. The calculated gaps of GaN and AlN are 3.15 and 5.61 eV, against a measured 3.43 (Liu et al., MRS Proceedings) and 6.02 (Physical Review B 82, 075208, 2010). So these values are this method's, and aren't known to be a real contact's.", "properties": {}}, "notes": ["on this polar face the barrier is rough, as the potential's slope in the semiconductor's middle is followed in a straight line to the face", "every interface is clean and at 0 K; the search lets the outer 3 to 4 Å of each crystal mix, which for a reactive metal can take up most or all of the contact, as that may be only 11 Å thick", "the search is short and can miss the lowest arrangement, and the barriers have no image lowering or band bending", "the k-mesh is shifted to leave out the zone's centre, so states at a band's very edge aren't sampled; a negative barrier means that the Fermi level lies in the band, and its size is rough", "VASP supplied the band edges' small steps from the k-mesh to the true extrema, and the spin–orbit shift", "in choosing the cells, any more or less N than a stoichiometric face has was priced at whichever end of the semiconductor's range of chemical potentials favours it least", "the search could add or remove outer atoms, so the element that meets the contact needn't be the one that usually ends this face"], "electron_barrier_eV": 2.59, "hole_barrier_eV": 3.02, "hse06_band_gap_eV": 5.61, "interface_energy_J_per_m2": 1.38, "interface_energy_with_no_reservoir_J_per_m2": 1.48, "values_are": "means over the cells", "cells_without_a_result": 0, "barrier_standard_error_eV": 0.19, "barrier_standard_error_is": "from the 0.27 eV by which such a contact's cells usually scatter", "chemical_potentials_against_the_elements_eV": {"Al": -1.63, "N": -1.63, "Y": -0.39, "Ni": -0.39}, "cells": [{"contact_face": "(100)", "contact_strains_percent": [1.7, -2.0], "area_angstrom2": 66.8, "formula": "Al72N72Ni28Y30", "electron_barrier_eV": 2.59, "hole_barrier_eV": 3.02, "interface_energy_J_per_m2": 1.35, "rough_electron_barrier_at_the_opposite_face_eV": 2.05, "k_mesh": [6, 2, 1], "largest_force_eV_per_angstrom": 0.105, "relaxation_settled": true, "thickest_mixed_layer_angstrom": 0.0, "contact_atoms": 58, "contact_atoms_over_3.6_angstrom_from_the_semiconductors": 45, "structure_from_the_learned_potential": {"lattice_angstrom": [[0.0, 5.38, 0.0], [-12.424, 0.0, 0.0], [0.557, -0.679, 40.031]], "species": ["Ni", "Ni", "Ni", "Ni", "Ni", "Ni", "Y", "Y", "Y", "Y", "Y", "Y", "N", "N", "N", "N", "N", "N", "N", "N", "Al", "Al", "Al", "Al", "Al", "Al", "Al", "Al", "N", "N", "N", "N", "N", "N", "N", "N", "Al", "Al", "Al", "Al", "Al", "Al", "Al", "Al", "N", "N", "N", "N", "N", "N", "N", "N", "Al", "Al", "Al", "Al", "Al", "Al", "Al", "Al", "N", "N", "N", "N", "N", "N", "N", "N", "Al", "Al", "Al", "Al", "Al", "Al", "Al", "Al", "N", "N", "N", "N", "N", "N", "N", "N", "Al", "Al", "Al", "Al", "Al", "Al", "Al", "Al", "N", "N", "N", "N", "N", "N", "N", "N", "Al", "Al", "Al", "Al", "Al", "Al", "Al", "Al", "N", "N", "N", "N", "N", "N", "N", "N", "Al", "Al", "Al", "Al", "Al", "Al", "Al", "Al", "N", "N", "N", "N", "N", "N", "N", "N", "Al", "Al", "Al", "Al", "Al", "Al", "Al", "Al", "N", "N", "N", "N", "N", "N", "N", "N", "Al", "Al", "Al", "Al", "Al", "Al", "Al", "Al", "Ni", "Ni", "Ni", "Ni", "Y", "Y", "Y", "Y", "Y", "Y", "Ni", "Ni", "Ni", "Ni", "Ni", "Ni", "Y", "Y", "Y", "Y", "Y", "Y", "Ni", "Ni", "Ni", "Ni", "Ni", "Ni", "Y", "Y", "Y", "Y", "Y", "Y", "Ni", "Ni", "Ni", "Ni", "Ni", "Ni", "Y", "Y", "Y", "Y", "Y", "Y"], "cartesian_positions_angstrom": [[-11.984, 2.087, -14.301], [-3.608, 2.087, -14.3], [-7.802, 2.033, -14.168], [-1.58, 3.572, -13.987], [-9.92, 3.56, -13.884], [-5.673, 3.566, -13.883], [-5.615, 1.034, -12.596], [-1.579, 0.998, -12.617], [-9.981, 1.035, -12.586], [-7.803, 3.848, -12.182], [-3.492, 3.668, -12.089], [-12.086, 3.661, -12.084], [-1.554, 2.623, -10.481], [-3.12, 5.314, -10.402], [-12.411, 5.309, -10.402], [-9.284, 0.041, -10.354], [-6.246, 0.05, -10.348], [-10.869, 2.669, -10.345], [-4.663, 2.679, -10.332], [-7.765, 2.791, -10.188], [-3.12, 1.724, -9.712], [-12.413, 1.718, -9.714], [-1.557, 4.428, -9.712], [-10.792, 4.494, -9.655], [-9.298, 1.833, -9.648], [-6.232, 1.839, -9.643], [-4.738, 4.504, -9.648], [-7.762, 4.596, -9.532], [-1.554, 4.457, -7.836], [-3.098, 1.773, -7.83], [-0.007, 1.771, -7.831], [-10.861, 4.484, -7.792], [-4.668, 4.487, -7.786], [-9.323, 1.798, -7.768], [-6.207, 1.801, -7.764], [-7.765, 4.519, -7.698], [-1.553, 2.668, -7.191], [-0.006, 5.365, -7.186], [-3.1, 5.367, -7.184], [-10.883, 2.683, -7.177], [-4.647, 2.685, -7.175], [-7.766, 2.698, -7.15], [-9.332, 0.02, -7.124], [-6.2, 0.022, -7.122], [-9.328, 0.003, -5.26], [-10.881, 2.689, -5.292], [-6.202, 5.383, -5.258], [-7.766, 2.69, -5.272], [-3.099, 5.376, -5.3], [-4.649, 2.689, -5.291], [-0.007, -0.004, -5.302], [-1.553, 2.684, -5.305], [-10.879, 4.48, -4.668], [-0.004, 1.788, -4.675], [-7.766, 4.485, -4.665], [-9.322, 1.799, -4.665], [-4.651, 4.481, -4.668], [-6.208, 1.799, -4.665], [-1.553, 4.476, -4.676], [-3.103, 1.789, -4.675], [-10.871, 4.483, -2.781], [0.0, 1.793, -2.781], [-7.765, 4.483, -2.781], [-9.318, 1.793, -2.781], [-4.659, 4.483, -2.781], [-6.212, 1.793, -2.781], [-1.553, 4.483, -2.781], [-3.106, 1.793, -2.781], [-9.318, 0.0, -2.193], [-10.871, 2.69, -2.193], [-6.212, 5.38, -2.193], [-7.765, 2.69, -2.193], [-3.106, 5.38, -2.193], [-4.659, 2.69, -2.193], [0.0, 0.0, -2.193], [-1.553, 2.69, -2.193], [-9.318, 0.0, -0.294], [-10.871, 2.69, -0.294], [-6.212, 5.38, -0.294], [-7.765, 2.69, -0.294], [-3.106, 5.38, -0.294], [-4.659, 2.69, -0.294], [0.0, 0.0, -0.294], [-1.553, 2.69, -0.294], [-10.871, 4.483, 0.294], [0.0, 1.793, 0.294], [-7.765, 4.483, 0.294], [-9.318, 1.793, 0.294], [-4.659, 4.483, 0.294], [-6.212, 1.793, 0.294], [-1.553, 4.483, 0.294], [-3.106, 1.793, 0.294], [-10.871, 4.483, 2.193], [0.0, 1.793, 2.193], [-7.765, 4.483, 2.193], [-9.318, 1.793, 2.193], [-4.659, 4.483, 2.193], [-6.212, 1.793, 2.193], [-1.553, 4.483, 2.193], [-3.106, 1.793, 2.193], [-9.318, 0.0, 2.781], [-10.871, 2.69, 2.781], [-6.212, 5.38, 2.781], [-7.765, 2.69, 2.781], [-3.106, 5.38, 2.781], [-4.659, 2.69, 2.781], [0.0, 0.0, 2.781], [-1.553, 2.69, 2.781], [-9.318, 0.002, 4.682], [-10.87, 2.692, 4.693], [-6.214, 5.377, 4.69], [-7.766, 2.692, 4.693], [-3.106, 5.373, 4.702], [-4.661, 2.692, 4.692], [0.002, -0.003, 4.69], [-1.551, 2.692, 4.692], [-10.863, 4.488, 5.262], [0.003, 1.79, 5.254], [-7.773, 4.488, 5.262], [-9.318, 1.789, 5.262], [-4.668, 4.483, 5.269], [-6.215, 1.79, 5.254], [-1.544, 4.483, 5.269], [-3.106, 1.794, 5.244], [-3.105, 1.792, 7.152], [-12.421, 1.786, 7.166], [-6.213, 1.785, 7.166], [-9.317, 1.788, 7.177], [-10.855, 4.496, 7.179], [-7.779, 4.496, 7.179], [-4.675, 4.482, 7.212], [-1.536, 4.482, 7.213], [-3.106, 0.013, 7.709], [-7.764, 2.7, 7.711], [-10.87, 2.7, 7.711], [-4.658, 2.664, 7.717], [-1.553, 2.663, 7.718], [-12.388, 0.008, 7.754], [-6.247, 0.008, 7.754], [-9.317, 0.01, 7.788], [-7.75, 2.7, 9.602], [-10.888, 2.699, 9.602], [-3.107, 0.013, 9.637], [-1.562, 2.643, 9.637], [-4.653, 2.643, 9.637], [-12.375, 5.382, 9.721], [-6.262, 5.382, 9.721], [-9.318, 0.044, 9.756], [-1.526, 4.461, 10.081], [-4.689, 4.461, 10.082], [-9.318, 1.881, 10.208], [-12.386, 1.81, 10.256], [-6.252, 1.811, 10.256], [-10.835, 4.422, 10.37], [-3.107, 1.779, 10.377], [-7.802, 4.422, 10.37], [-3.106, 4.892, 11.832], [-1.363, 2.877, 11.925], [-4.853, 2.878, 11.927], [-9.329, 3.127, 12.307], [-0.895, 0.218, 13.049], [-5.323, 0.221, 13.048], [-9.324, 0.341, 13.014], [-7.153, 2.952, 13.816], [-11.496, 2.95, 13.821], [-3.107, 2.908, 13.967], [-3.105, 0.135, 14.99], [-7.256, 0.175, 15.003], [-11.382, 0.175, 15.007], [-5.193, 4.214, 15.544], [-9.32, 4.187, 15.359], [-1.022, 4.217, 15.547], [-5.174, 1.457, 16.553], [-9.318, 1.485, 16.45], [-1.039, 1.458, 16.557], [-3.107, 4.163, 17.527], [-7.273, 4.142, 17.498], [-11.361, 4.142, 17.502], [-3.106, 1.526, 18.605], [-7.264, 1.503, 18.554], [-11.365, 1.504, 18.556], [-5.192, 2.841, 19.056], [-9.312, 2.816, 19.036], [-1.019, 2.839, 19.059], [-5.192, 0.198, 20.108], [-9.311, 0.189, 20.098], [-1.022, 0.195, 20.104], [-3.116, 2.887, 21.09], [-7.249, 2.882, 21.086], [-11.368, 2.883, 21.085], [-3.116, 0.151, 22.136], [-7.245, 0.147, 22.159], [-11.364, 0.15, 22.135], [-5.19, 4.187, 22.637], [-9.297, 4.186, 22.635], [-1.028, 4.17, 22.606], [-5.189, 1.444, 23.699], [-9.296, 1.443, 23.696], [-1.028, 1.427, 23.624], [-3.104, 4.179, 24.633], [-7.241, 4.168, 24.67], [-11.375, 4.178, 24.633]]}, "structure_relaxed_in_r2scan": {"lattice_angstrom": [[0.0, 5.38, 0.0], [-12.424, 0.0, 0.0], [0.556, -0.676, 40.071]], "species": ["Ni", "Ni", "Ni", "Ni", "Ni", "Ni", "Y", "Y", "Y", "Y", "Y", "Y", "N", "N", "N", "N", "N", "N", "N", "N", "Al", "Al", "Al", "Al", "Al", "Al", "Al", "Al", "N", "N", "N", "N", "N", "N", "N", "N", "Al", "Al", "Al", "Al", "Al", "Al", "Al", "Al", "N", "N", "N", "N", "N", "N", "N", "N", "Al", "Al", "Al", "Al", "Al", "Al", "Al", "Al", "N", "N", "N", "N", "N", "N", "N", "N", "Al", "Al", "Al", "Al", "Al", "Al", "Al", "Al", "N", "N", "N", "N", "N", "N", "N", "N", "Al", "Al", "Al", "Al", "Al", "Al", "Al", "Al", "N", "N", "N", "N", "N", "N", "N", "N", "Al", "Al", "Al", "Al", "Al", "Al", "Al", "Al", "N", "N", "N", "N", "N", "N", "N", "N", "Al", "Al", "Al", "Al", "Al", "Al", "Al", "Al", "N", "N", "N", "N", "N", "N", "N", "N", "Al", "Al", "Al", "Al", "Al", "Al", "Al", "Al", "N", "N", "N", "N", "N", "N", "N", "N", "Al", "Al", "Al", "Al", "Al", "Al", "Al", "Al", "Ni", "Ni", "Ni", "Ni", "Y", "Y", "Y", "Y", "Y", "Y", "Ni", "Ni", "Ni", "Ni", "Ni", "Ni", "Y", "Y", "Y", "Y", "Y", "Y", "Ni", "Ni", "Ni", "Ni", "Ni", "Ni", "Y", "Y", "Y", "Y", "Y", "Y", "Ni", "Ni", "Ni", "Ni", "Ni", "Ni", "Y", "Y", "Y", "Y", "Y", "Y"], "cartesian_positions_angstrom": [[-11.981, 2.092, -14.306], [-3.607, 2.093, -14.306], [-7.802, 2.058, -14.212], [-1.578, 3.549, -13.964], [-9.926, 3.557, -13.881], [-5.668, 3.559, -13.883], [-5.641, 1.016, -12.655], [-1.579, 1.0, -12.624], [-9.953, 1.017, -12.641], [-7.8, 3.824, -12.195], [-3.516, 3.671, -12.1], [-12.065, 3.664, -12.092], [-1.552, 2.617, -10.412], [-3.115, 5.313, -10.345], [-12.415, 5.309, -10.345], [-9.285, 0.047, -10.31], [-6.243, 0.053, -10.306], [-10.879, 2.676, -10.282], [-4.651, 2.685, -10.271], [-7.765, 2.792, -10.145], [-3.116, 1.724, -9.708], [-12.415, 1.719, -9.709], [-1.556, 4.426, -9.706], [-10.794, 4.501, -9.653], [-9.299, 1.834, -9.658], [-6.229, 1.839, -9.656], [-4.735, 4.509, -9.646], [-7.762, 4.598, -9.54], [-1.553, 4.454, -7.801], [-3.099, 1.773, -7.797], [-0.006, 1.772, -7.798], [-10.861, 4.486, -7.763], [-4.668, 4.489, -7.758], [-9.322, 1.801, -7.746], [-6.208, 1.803, -7.744], [-7.765, 4.522, -7.681], [-1.553, 2.666, -7.193], [-0.006, 5.364, -7.191], [-3.099, 5.366, -7.189], [-10.88, 2.684, -7.187], [-4.649, 2.686, -7.187], [-7.765, 2.701, -7.169], [-9.329, 0.023, -7.136], [-6.201, 0.025, -7.134], [-9.327, 0.005, -5.25], [-10.88, 2.69, -5.281], [-6.203, 5.385, -5.249], [-7.765, 2.693, -5.265], [-3.1, 5.376, -5.286], [-4.649, 2.69, -5.28], [-0.006, -0.004, -5.287], [-1.553, 2.685, -5.288], [-10.878, 4.481, -4.678], [-0.002, 1.789, -4.684], [-7.765, 4.487, -4.677], [-9.321, 1.801, -4.676], [-4.652, 4.481, -4.678], [-6.208, 1.802, -4.676], [-1.553, 4.477, -4.684], [-3.104, 1.789, -4.683], [-10.871, 4.483, -2.781], [0.0, 1.793, -2.781], [-7.765, 4.483, -2.781], [-9.318, 1.793, -2.781], [-4.659, 4.483, -2.781], [-6.212, 1.793, -2.781], [-1.553, 4.483, -2.781], [-3.106, 1.793, -2.781], [-9.318, 0.0, -2.193], [-10.871, 2.69, -2.193], [-6.212, 5.38, -2.193], [-7.765, 2.69, -2.193], [-3.106, 5.38, -2.193], [-4.659, 2.69, -2.193], [0.0, 0.0, -2.193], [-1.553, 2.69, -2.193], [-9.318, 0.0, -0.294], [-10.871, 2.69, -0.294], [-6.212, 5.38, -0.294], [-7.765, 2.69, -0.294], [-3.106, 5.38, -0.294], [-4.659, 2.69, -0.294], [0.0, 0.0, -0.294], [-1.553, 2.69, -0.294], [-10.871, 4.483, 0.294], [0.0, 1.793, 0.294], [-7.765, 4.483, 0.294], [-9.318, 1.793, 0.294], [-4.659, 4.483, 0.294], [-6.212, 1.793, 0.294], [-1.553, 4.483, 0.294], [-3.106, 1.793, 0.294], [-10.871, 4.483, 2.193], [0.0, 1.793, 2.193], [-7.765, 4.483, 2.193], [-9.318, 1.793, 2.193], [-4.659, 4.483, 2.193], [-6.212, 1.793, 2.193], [-1.553, 4.483, 2.193], [-3.106, 1.793, 2.193], [-9.318, 0.0, 2.781], [-10.871, 2.69, 2.781], [-6.212, 5.38, 2.781], [-7.765, 2.69, 2.781], [-3.106, 5.38, 2.781], [-4.659, 2.69, 2.781], [0.0, 0.0, 2.781], [-1.553, 2.69, 2.781], [-9.318, 0.003, 4.673], [-10.869, 2.693, 4.682], [-6.214, 5.377, 4.678], [-7.767, 2.693, 4.682], [-3.106, 5.373, 4.687], [-4.661, 2.691, 4.679], [0.002, -0.002, 4.678], [-1.551, 2.691, 4.679], [-10.863, 4.489, 5.275], [0.004, 1.79, 5.265], [-7.773, 4.489, 5.275], [-9.318, 1.789, 5.278], [-4.668, 4.482, 5.276], [-6.216, 1.79, 5.265], [-1.545, 4.482, 5.277], [-3.106, 1.793, 5.256], [-3.106, 1.79, 7.146], [-12.422, 1.787, 7.157], [-6.214, 1.787, 7.157], [-9.318, 1.79, 7.175], [-10.856, 4.495, 7.174], [-7.781, 4.495, 7.174], [-4.674, 4.48, 7.191], [-1.539, 4.48, 7.191], [-3.106, 0.007, 7.738], [-7.763, 2.7, 7.747], [-10.874, 2.699, 7.746], [-4.66, 2.665, 7.748], [-1.553, 2.665, 7.748], [-12.393, 0.007, 7.782], [-6.244, 0.007, 7.782], [-9.318, 0.009, 7.827], [-7.746, 2.702, 9.618], [-10.89, 2.701, 9.617], [-3.106, 0.003, 9.632], [-1.556, 2.647, 9.637], [-4.655, 2.647, 9.636], [-12.375, 5.379, 9.705], [-6.261, 5.379, 9.705], [-9.318, 0.029, 9.765], [-1.52, 4.461, 10.128], [-4.692, 4.461, 10.128], [-9.318, 1.877, 10.246], [-12.387, 1.802, 10.296], [-6.248, 1.802, 10.295], [-10.846, 4.421, 10.423], [-3.106, 1.771, 10.401], [-7.79, 4.422, 10.424], [-3.106, 4.802, 11.86], [-1.344, 2.863, 11.959], [-4.869, 2.864, 11.958], [-9.324, 3.09, 12.344], [-0.909, 0.218, 13.063], [-5.304, 0.219, 13.063], [-9.32, 0.326, 13.058], [-7.14, 2.945, 13.812], [-11.502, 2.944, 13.818], [-3.107, 2.904, 13.979], [-3.106, 0.127, 15.026], [-7.248, 0.166, 15.025], [-11.389, 0.165, 15.029], [-5.188, 4.246, 15.57], [-9.319, 4.197, 15.394], [-1.024, 4.247, 15.572], [-5.176, 1.478, 16.573], [-9.317, 1.499, 16.454], [-1.036, 1.479, 16.576], [-3.106, 4.184, 17.562], [-7.271, 4.158, 17.522], [-11.362, 4.157, 17.525], [-3.106, 1.548, 18.616], [-7.263, 1.526, 18.563], [-11.366, 1.524, 18.564], [-5.193, 2.838, 19.081], [-9.312, 2.808, 19.05], [-1.019, 2.836, 19.083], [-5.195, 0.204, 20.122], [-9.309, 0.195, 20.107], [-1.018, 0.199, 20.118], [-3.115, 2.895, 21.111], [-7.253, 2.892, 21.113], [-11.364, 2.892, 21.104], [-3.115, 0.14, 22.157], [-7.248, 0.142, 22.181], [-11.365, 0.138, 22.156], [-5.184, 4.2, 22.667], [-9.304, 4.202, 22.663], [-1.028, 4.18, 22.64], [-5.179, 1.456, 23.712], [-9.307, 1.456, 23.713], [-1.029, 1.436, 23.64], [-3.093, 4.18, 24.67], [-7.243, 4.173, 24.695], [-11.387, 4.181, 24.672]]}}, {"contact_face": "(001)", "contact_strains_percent": [0.9, -1.1], "area_angstrom2": 58.5, "formula": "Al63N63Ni17Y19", "electron_barrier_eV": 2.59, "hole_barrier_eV": 3.02, "interface_energy_J_per_m2": 1.42, "rough_electron_barrier_at_the_opposite_face_eV": 2.45, "k_mesh": [4, 4, 1], "largest_force_eV_per_angstrom": 0.087, "relaxation_settled": true, "thickest_mixed_layer_angstrom": 1.5, "contact_atoms": 36, "contact_atoms_over_3.6_angstrom_from_the_semiconductors": 21, "structure_from_the_learned_potential": {"lattice_angstrom": [[-1.553, 8.069, 0.0], [-6.212, -5.38, 0.0], [0.306, -3.084, 35.77]], "species": ["Y", "Y", "Ni", "Ni", "Ni", "Ni", "Y", "Y", "Y", "Y", "N", "N", "N", "N", "N", "N", "N", "Al", "Al", "Al", "Al", "Al", "Al", "Al", "N", "N", "N", "N", "N", "N", "N", "Al", "Al", "Al", "Al", "Al", "Al", "Al", "N", "N", "N", "N", "N", "N", "N", "Al", "Al", "Al", "Al", "Al", "Al", "Al", "N", "N", "N", "N", "N", "N", "N", "Al", "Al", "Al", "Al", "Al", "Al", "Al", "N", "N", "N", "N", "N", "N", "N", "Al", "Al", "Al", "Al", "Al", "Al", "Al", "N", "N", "N", "N", "N", "N", "N", "Al", "Al", "Al", "Al", "Al", "Al", "Al", "N", "N", "N", "N", "N", "N", "N", "Al", "Al", "Al", "Al", "Al", "Al", "Al", "N", "N", "N", "N", "N", "N", "N", "Al", "Al", "Al", "Al", "Al", "Al", "Al", "N", "N", "N", "N", "N", "N", "N", "Al", "Al", "Al", "Al", "Al", "Al", "Y", "Ni", "Al", "Ni", "Ni", "Y", "Y", "Ni", "Y", "Y", "Ni", "Y", "Y", "Ni", "Ni", "Ni", "Ni", "Y", "Y", "Y", "Y", "Ni", "Ni", "Ni", "Ni", "Y", "Y"], "cartesian_positions_angstrom": [[-7.818, 2.326, -14.849], [-7.015, -1.82, -14.768], [-3.223, 5.242, -14.577], [-2.518, 1.202, -14.506], [-2.451, -0.903, -13.438], [-3.121, 3.188, -13.391], [-3.877, -3.252, -12.611], [-4.617, 1.012, -12.2], [-1.933, 5.679, -12.101], [-1.319, 1.19, -11.949], [-6.241, 0.038, -10.433], [-3.132, 0.102, -10.418], [-4.692, 2.649, -10.374], [-4.599, -2.735, -10.379], [-0.084, 0.011, -10.316], [-3.068, 5.353, -10.233], [-1.503, 2.645, -10.192], [-4.663, -0.923, -9.782], [-6.272, 1.823, -9.696], [-4.625, 4.431, -9.671], [-1.632, -0.892, -9.655], [-3.13, 1.852, -9.615], [-1.498, 4.416, -9.594], [-6.117, -3.575, -9.59], [-4.661, -0.9, -7.859], [-6.227, 1.792, -7.805], [-1.579, -0.889, -7.781], [-4.655, 4.468, -7.785], [-3.121, 1.8, -7.752], [-1.532, 4.48, -7.742], [-6.185, -3.59, -7.737], [-6.194, 0.004, -7.174], [-3.128, 0.0, -7.172], [-3.105, 5.377, -7.175], [-4.638, -2.68, -7.166], [-1.563, 8.059, -7.162], [-4.679, 2.688, -7.157], [-1.547, 2.68, -7.151], [-4.652, -2.682, -5.283], [-6.202, 0.0, -5.289], [-3.113, -0.003, -5.288], [-4.667, 2.69, -5.277], [-0.003, -0.007, -5.279], [-1.554, 2.685, -5.272], [-3.105, 5.379, -5.287], [-6.208, -3.588, -4.676], [-1.55, 4.483, -4.678], [-4.659, -0.896, -4.666], [-6.215, 1.79, -4.669], [-1.558, -0.899, -4.674], [-3.11, 1.791, -4.674], [-4.657, 4.484, -4.672], [-6.212, -3.586, -2.781], [-1.553, 4.483, -2.781], [-4.659, -0.897, -2.781], [-6.212, 1.793, -2.781], [-1.553, -0.897, -2.781], [-3.106, 1.793, -2.781], [-4.659, 4.483, -2.781], [-4.659, -2.69, -2.193], [-6.212, 0.0, -2.193], [-3.106, 0.0, -2.193], [-4.659, 2.69, -2.193], [0.0, 0.0, -2.193], [-1.553, 2.69, -2.193], [-3.106, 5.38, -2.193], [-4.659, -2.69, -0.294], [-6.212, 0.0, -0.294], [-3.106, 0.0, -0.294], [-4.659, 2.69, -0.294], [0.0, 0.0, -0.294], [-1.553, 2.69, -0.294], [-3.106, 5.38, -0.294], [-6.212, -3.586, 0.294], [-1.553, 4.483, 0.294], [-4.659, -0.897, 0.294], [-6.212, 1.793, 0.294], [-1.553, -0.897, 0.294], [-3.106, 1.793, 0.294], [-4.659, 4.483, 0.294], [-6.212, -3.586, 2.193], [-1.553, 4.483, 2.193], [-4.659, -0.897, 2.193], [-6.212, 1.793, 2.193], [-1.553, -0.897, 2.193], [-3.106, 1.793, 2.193], [-4.659, 4.483, 2.193], [-4.659, -2.69, 2.781], [-6.212, 0.0, 2.781], [-3.106, 0.0, 2.781], [-4.659, 2.69, 2.781], [0.0, 0.0, 2.781], [-1.553, 2.69, 2.781], [-3.106, 5.38, 2.781], [-4.66, -2.697, 4.69], [-6.22, 0.003, 4.687], [-3.103, 0.003, 4.708], [-4.656, 2.692, 4.685], [0.001, -0.0, 4.689], [-1.552, 2.692, 4.685], [-3.106, 5.378, 4.689], [-6.22, -3.588, 5.263], [-1.557, 4.479, 5.266], [-4.671, -0.901, 5.244], [-6.206, 1.799, 5.264], [-1.542, -0.904, 5.264], [-3.104, 1.81, 5.267], [-4.654, 4.481, 5.264], [-4.681, -0.903, 7.148], [-6.196, 1.805, 7.167], [-6.223, -3.586, 7.178], [-1.54, -0.912, 7.194], [-4.65, 4.486, 7.182], [-1.563, 4.469, 7.183], [-3.1, 1.817, 7.193], [-3.123, 0.002, 7.63], [-4.661, -2.7, 7.701], [-6.233, 0.018, 7.733], [-7.735, 2.691, 7.758], [-3.096, 5.362, 7.762], [-4.667, 2.702, 7.792], [-1.54, 2.694, 7.79], [-3.179, -0.005, 9.532], [-6.245, -0.063, 9.597], [-4.645, -2.721, 9.618], [-0.041, 0.033, 9.643], [-4.569, 2.774, 9.702], [-3.065, 5.408, 9.751], [-1.535, 2.669, 9.802], [-4.72, -0.921, 10.06], [-1.596, -0.818, 10.033], [-3.117, 1.752, 10.159], [-4.63, 4.528, 10.287], [-6.157, -3.626, 10.304], [-1.499, 4.486, 10.367], [-6.165, 1.761, 10.956], [-3.269, -0.12, 11.8], [-4.652, -2.297, 12.401], [-6.612, -0.627, 12.77], [-5.724, -4.476, 12.868], [-1.728, 2.365, 12.869], [-2.944, 6.213, 12.958], [-6.63, 1.536, 14.05], [-4.943, 3.726, 14.335], [-4.167, 0.012, 14.348], [-5.679, -2.517, 14.546], [-1.382, 4.609, 15.553], [-0.605, 0.456, 15.594], [-2.927, 2.197, 15.669], [-2.277, -1.924, 15.648], [-3.064, 0.054, 17.037], [-3.852, 4.073, 17.022], [-4.671, -2.345, 17.141], [-5.41, 1.692, 17.196], [-1.934, 2.347, 18.333], [-2.721, 6.391, 18.314], [-6.549, -0.586, 18.386], [-5.775, -4.69, 18.41], [-5.727, -2.562, 19.758], [-6.38, 1.512, 19.866], [-4.105, -0.188, 19.998], [-4.912, 3.918, 19.954]]}, "structure_relaxed_in_r2scan": {"lattice_angstrom": [[-1.553, 8.069, 0.0], [-6.212, -5.38, 0.0], [0.255, -3.133, 35.815]], "species": ["Y", "Y", "Ni", "Ni", "Ni", "Ni", "Y", "Y", "Y", "Y", "N", "N", "N", "N", "N", "N", "N", "Al", "Al", "Al", "Al", "Al", "Al", "Al", "N", "N", "N", "N", "N", "N", "N", "Al", "Al", "Al", "Al", "Al", "Al", "Al", "N", "N", "N", "N", "N", "N", "N", "Al", "Al", "Al", "Al", "Al", "Al", "Al", "N", "N", "N", "N", "N", "N", "N", "Al", "Al", "Al", "Al", "Al", "Al", "Al", "N", "N", "N", "N", "N", "N", "N", "Al", "Al", "Al", "Al", "Al", "Al", "Al", "N", "N", "N", "N", "N", "N", "N", "Al", "Al", "Al", "Al", "Al", "Al", "Al", "N", "N", "N", "N", "N", "N", "N", "Al", "Al", "Al", "Al", "Al", "Al", "Al", "N", "N", "N", "N", "N", "N", "N", "Al", "Al", "Al", "Al", "Al", "Al", "Al", "N", "N", "N", "N", "N", "N", "N", "Al", "Al", "Al", "Al", "Al", "Al", "Y", "Ni", "Al", "Ni", "Ni", "Y", "Y", "Ni", "Y", "Y", "Ni", "Y", "Y", "Ni", "Ni", "Ni", "Ni", "Y", "Y", "Y", "Y", "Ni", "Ni", "Ni", "Ni", "Y", "Y"], "cartesian_positions_angstrom": [[-7.793, 2.349, -14.86], [-6.983, -1.784, -14.787], [-3.187, 5.269, -14.63], [-2.448, 1.249, -14.57], [-2.428, -0.876, -13.453], [-3.109, 3.203, -13.402], [-3.883, -3.189, -12.613], [-4.613, 1.013, -12.234], [-1.927, 5.656, -12.106], [-1.323, 1.192, -11.941], [-6.242, 0.035, -10.404], [-3.13, 0.102, -10.355], [-4.69, 2.651, -10.317], [-4.596, -2.726, -10.337], [-0.084, 0.018, -10.278], [-3.064, 5.36, -10.197], [-1.504, 2.645, -10.153], [-4.662, -0.912, -9.776], [-6.271, 1.824, -9.701], [-4.623, 4.434, -9.671], [-1.626, -0.888, -9.651], [-3.134, 1.848, -9.604], [-1.499, 4.422, -9.594], [-6.116, -3.572, -9.585], [-4.663, -0.897, -7.83], [-6.228, 1.79, -7.782], [-1.58, -0.888, -7.756], [-4.652, 4.472, -7.764], [-3.12, 1.804, -7.722], [-1.532, 4.481, -7.724], [-6.182, -3.59, -7.714], [-6.194, 0.005, -7.178], [-3.128, 0.002, -7.176], [-3.104, 5.379, -7.18], [-4.635, -2.678, -7.171], [-1.562, 8.058, -7.168], [-4.681, 2.69, -7.163], [-1.544, 2.681, -7.159], [-4.652, -2.681, -5.272], [-6.202, 0.002, -5.276], [-3.113, -0.001, -5.275], [-4.668, 2.691, -5.266], [-0.004, -0.006, -5.27], [-1.551, 2.686, -5.263], [-3.104, 5.379, -5.275], [-6.207, -3.588, -4.684], [-1.549, 4.483, -4.686], [-4.658, -0.895, -4.673], [-6.215, 1.792, -4.677], [-1.558, -0.898, -4.683], [-3.11, 1.794, -4.684], [-4.656, 4.485, -4.681], [-6.212, -3.586, -2.781], [-1.553, 4.483, -2.781], [-4.659, -0.897, -2.781], [-6.212, 1.793, -2.781], [-1.553, -0.897, -2.781], [-3.106, 1.793, -2.781], [-4.659, 4.483, -2.781], [-4.659, -2.69, -2.193], [-6.212, 0.0, -2.193], [-3.106, 0.0, -2.193], [-4.659, 2.69, -2.193], [0.0, 0.0, -2.193], [-1.553, 2.69, -2.193], [-3.106, 5.38, -2.193], [-4.659, -2.69, -0.294], [-6.212, 0.0, -0.294], [-3.106, 0.0, -0.294], [-4.659, 2.69, -0.294], [0.0, 0.0, -0.294], [-1.553, 2.69, -0.294], [-3.106, 5.38, -0.294], [-6.212, -3.586, 0.294], [-1.553, 4.483, 0.294], [-4.659, -0.897, 0.294], [-6.212, 1.793, 0.294], [-1.553, -0.897, 0.294], [-3.106, 1.793, 0.294], [-4.659, 4.483, 0.294], [-6.212, -3.586, 2.193], [-1.553, 4.483, 2.193], [-4.659, -0.897, 2.193], [-6.212, 1.793, 2.193], [-1.553, -0.897, 2.193], [-3.106, 1.793, 2.193], [-4.659, 4.483, 2.193], [-4.659, -2.69, 2.781], [-6.212, 0.0, 2.781], [-3.106, 0.0, 2.781], [-4.659, 2.69, 2.781], [0.0, 0.0, 2.781], [-1.553, 2.69, 2.781], [-3.106, 5.38, 2.781], [-4.659, -2.697, 4.68], [-6.22, 0.001, 4.679], [-3.103, 0.002, 4.691], [-4.655, 2.693, 4.677], [0.002, 0.001, 4.679], [-1.551, 2.691, 4.678], [-3.105, 5.376, 4.676], [-6.218, -3.588, 5.274], [-1.558, 4.478, 5.279], [-4.669, -0.901, 5.252], [-6.206, 1.798, 5.271], [-1.543, -0.906, 5.268], [-3.102, 1.807, 5.274], [-4.653, 4.483, 5.275], [-4.677, -0.906, 7.141], [-6.198, 1.802, 7.161], [-6.221, -3.586, 7.179], [-1.54, -0.91, 7.168], [-4.648, 4.489, 7.176], [-1.566, 4.471, 7.184], [-3.096, 1.814, 7.179], [-3.116, -0.001, 7.654], [-4.658, -2.702, 7.73], [-6.228, 0.013, 7.753], [-7.744, 2.684, 7.777], [-3.098, 5.373, 7.793], [-4.664, 2.701, 7.8], [-1.543, 2.692, 7.814], [-3.165, -0.005, 9.521], [-6.237, -0.079, 9.602], [-4.637, -2.726, 9.636], [-0.045, 0.022, 9.642], [-4.566, 2.774, 9.679], [-3.067, 5.417, 9.746], [-1.537, 2.666, 9.802], [-4.7, -0.921, 10.091], [-1.604, -0.808, 10.131], [-3.129, 1.747, 10.191], [-4.617, 4.519, 10.333], [-6.158, -3.639, 10.313], [-1.503, 4.486, 10.385], [-6.151, 1.754, 10.936], [-3.27, -0.112, 11.845], [-4.648, -2.294, 12.402], [-6.637, -0.61, 12.788], [-5.732, -4.485, 12.854], [-1.726, 2.361, 12.894], [-2.947, 6.166, 12.994], [-6.681, 1.511, 14.016], [-4.951, 3.674, 14.292], [-4.177, -0.014, 14.335], [-5.668, -2.535, 14.527], [-1.402, 4.571, 15.586], [-0.629, 0.433, 15.603], [-2.98, 2.156, 15.698], [-2.32, -1.965, 15.689], [-3.087, 0.034, 17.012], [-3.883, 4.032, 17.008], [-4.71, -2.39, 17.128], [-5.455, 1.666, 17.197], [-1.948, 2.319, 18.352], [-2.744, 6.36, 18.33], [-6.553, -0.621, 18.41], [-5.797, -4.707, 18.426], [-5.739, -2.583, 19.738], [-6.383, 1.483, 19.876], [-4.121, -0.201, 20.028], [-4.94, 3.904, 20.001]]}}], "notes_on_the_results": {"notes": ["the search could add or remove atoms at the chemical potentials given, as if from a reservoir, and the interface energy includes what that gained; had the two crystals been their only source, with pure elements left over, the same cells would give 1.48 J/m², or less if those elements reacted in turn"]}, "run_times": ["structure search with the learned potential PET-MAD, 2 runs (162 to 202 atoms): 842 to 970 s each on 16 vCPUs (AMD EPYC).", "r²SCAN relaxation in our DFT code, 2 runs (162 to 202 atoms): 197 to 318 s each on 16 vCPUs (AMD EPYC).", "r²SCAN single point in our DFT code (202 atoms): 2,295 s on 16 vCPUs (AMD EPYC).", "r²SCAN single point in our DFT code (162 atoms): 214 s on 16 vCPUs (Intel Xeon)."]}